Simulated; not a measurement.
{"material": "amorphous Al₂Hf₂O₇ on Si", "family": "amorphous insulators on silicon, germanium and other cubic channels", "design": {"channel": "Si", "host": "Al", "guest": "Hf", "share": 0.5, "nitrogen": 0}, "what": "one cell of amorphous Al₂Hf₂O₇", "formula": "Al20Hf20O70", "method": "Quenched from the melt with the learned potential PET-MAD, which also gave the vibrations, and relaxed with its cell in r²SCAN (our DFT code). The gap with vibrations is from one snapshot, so its difference from the gap at rest is noisy. A gap is at Γ. It passes over one filled level for every 20 anions, and up to as many empty ones that are spread over fewer than ten atoms. The optical permittivity is from r²SCAN in VASP.", "check_against_measurements": {"summary": "This method failed its check, against internal photoemission from one group on 12 channels and photoemission from seven groups on silicon. Between channels, a change in the insulator's conduction edge over the channel's valence edge was 0.68 eV off (root mean square), where 0.5 was allowed and predicting no change gives 0.70. A change of insulator was 0.69 eV off for electrons, against 0.64, and 0.87 for holes, against 0.92. Without silica, both were about twice as far off as predicting no change. Against internal photoemission, the conduction edges of insulators other than silica lay 0.5 eV too low on silicon, on average, and 0.5 eV too high on germanium. Barriers for holes were 0.7 eV too high on average, and Al₂O₃'s and HfO₂'s on silicon 0.9 to 2.3 eV too high. Nine of the alloy channels weren't compared, SiGe among them. The channel's gap, which the barrier for electrons subtracts, is unchecked, as are the density, the permittivity and the bonds.", "properties": {}}, "caveats": ["By our own rule, a cell is partly crystallised if its cations' strongest Bragg peak is over half a perfect crystal's. Glassy ones have 0.15 to 0.4 of it, and some lie between.", "The hybrid's gaps of these glasses can miss those of real films by about 2 eV either way. Silica's is 9.9 eV against a measured 8.9 (Afanas'ev and Stesmans, 2000)."], "quench_ps": 14.7, "partly_crystallised": false, "density_g_cm3": 6.527, "optical_permittivity_zz": 3.569, "gap_ev": {"r2scan": 4.743, "hse06": 5.82, "dielectric_dependent_pbe0": 6.867, "dielectric_dependent_pbe0_with_vibrations": 6.683}, "cations": {"Al": {"anions_around": 4.35, "median_bond_angstrom": 1.793}, "Hf": {"anions_around": 6.65, "median_bond_angstrom": 2.139}}, "largest_force_left_ev_angstrom": 0.046, "structure_from_learned_potential": {"lattice_angstrom": [[10.991, 0.0, 0.0], [0.0, 10.991, 0.0], [0.0, 0.0, 10.991]], "sites_fractional": [["Al", 0.1361, 0.9908, 0.7273], ["O", 0.4941, 0.3355, 0.2952], ["O", 0.287, 0.9696, 0.6879], ["Hf", 0.5353, 0.3613, 0.4867], ["O", 0.6627, 0.0729, 0.968], ["Hf", 0.7334, 0.8661, 0.3512], ["O", 0.0309, 0.0569, 0.626], ["O", 0.261, 0.7887, 0.5281], ["Hf", 0.2431, 0.7274, 0.7659], ["O", 0.7484, 0.6722, 0.0808], ["O", 0.2175, 0.6919, 0.1315], ["O", 0.0999, 0.6624, 0.3728], ["O", 0.3886, 0.2278, 0.4789], ["Hf", 0.0026, 0.499, 0.6686], ["O", 0.0491, 0.3471, 0.5708], ["Al", 0.6204, 0.0168, 0.1049], ["O", 0.8687, 0.2229, 0.3586], ["Hf", 0.5531, 0.3719, 0.8555], ["O", 0.4819, 0.7143, 0.1517], ["O", 0.4468, 0.0133, 0.5164], ["Hf", 0.1312, 0.5354, 0.2377], ["O", 0.6469, 0.2325, 0.763], ["O", 0.6827, 0.4658, 0.7671], ["Hf", 0.7399, 0.6136, 0.8694], ["O", 0.3769, 0.6299, 0.6753], ["Al", 0.7872, 0.1655, 0.475], ["O", 0.8058, 0.001, 0.4655], ["Al", 0.6136, 0.0861, 0.8218], ["O", 0.0165, 0.7512, 0.9664], ["Hf", 0.381, 0.118, 0.6559], ["O", 0.087, 0.8376, 0.7449], ["O", 0.8911, 0.8759, 0.263], ["Hf", 0.2215, 0.4156, 0.9409], ["Al", 0.1097, 0.7314, 0.5166], ["Hf", 0.2012, 0.2926, 0.4859], ["O", 0.2362, 0.2444, 0.9874], ["Al", 0.0212, 0.5892, 0.9452], ["Al", 0.3639, 0.4681, 0.6855], ["O", 0.9347, 0.6255, 0.7974], ["O", 0.4359, 0.7764, 0.3799], ["O", 0.4621, 0.9736, 0.1031], ["O", 0.8892, 0.5742, 0.5546], ["Al", 0.9454, 0.2816, 0.2408], ["O", 0.208, 0.3705, 0.3049], ["O", 0.9745, 0.4451, 0.2756], ["Hf", 0.6352, 0.3124, 0.1396], ["Al", 0.3584, 0.8966, 0.4587], ["O", 0.0933, 0.4883, 0.0571], ["O", 0.6462, 0.4936, 0.1878], ["O", 0.9678, 0.6778, 0.1851], ["Al", 0.701, 0.8472, 0.6688], ["Al", 0.93, 0.9546, 0.5589], ["O", 0.1539, 0.1374, 0.4073], ["Al", 0.3473, 0.3457, 0.222], ["O", 0.6244, 0.194, 0.4574], ["O", 0.3736, 0.4401, 0.8433], ["Al", 0.7536, 0.33, 0.6836], ["O", 0.0493, 0.1785, 0.1633], ["O", 0.4852, 0.2836, 0.0298], ["O", 0.537, 0.5517, 0.4753], ["O", 0.3056, 0.4545, 0.5341], ["Hf", 0.864, 0.8322, 0.0752], ["Hf", 0.8318, 0.5486, 0.2048], ["O", 0.955, 0.2283, 0.9303], ["O", 0.48, 0.3575, 0.6652], ["O", 0.8024, 0.7977, 0.8963], ["O", 0.6177, 0.1446, 0.2072], ["O", 0.102, 0.0913, 0.843], ["Hf", 0.1814, 0.0693, 0.2482], ["Al", 0.8574, 0.3484, 0.9673], ["O", 0.3426, 0.1797, 0.2083], ["O", 0.9875, 0.9647, 0.0295], ["O", 0.2273, 0.2119, 0.6558], ["O", 0.1743, 0.5991, 0.8696], ["O", 0.7055, 0.8919, 0.1466], ["Hf", 0.7172, 0.6069, 0.5276], ["O", 0.2777, 0.8246, 0.9128], ["Al", 0.0199, 0.7926, 0.3065], ["Al", 0.4575, 0.8673, 0.2365], ["O", 0.8625, 0.8713, 0.6791], ["Al", 0.9384, 0.7926, 0.803], ["O", 0.127, 0.8923, 0.2348], ["Al", 0.3534, 0.6197, 0.1629], ["O", 0.8891, 0.3734, 0.765], ["O", 0.6969, 0.3385, 0.9677], ["O", 0.6175, 0.967, 0.7214], ["O", 0.2142, 0.0286, 0.0564], ["Hf", 0.1581, 0.8471, 0.0451], ["O", 0.8307, 0.3349, 0.1381], ["O", 0.6825, 0.7957, 0.5133], ["Hf", 0.3728, 0.6289, 0.4739], ["O", 0.5741, 0.9506, 0.3189], ["O", 0.5776, 0.5631, 0.9492], ["O", 0.445, 0.1244, 0.8355], ["O", 0.3413, 0.9718, 0.3136], ["Hf", 0.3736, 0.1282, 0.0128], ["O", 0.6899, 0.6883, 0.7062], ["O", 0.317, 0.5744, 0.3116], ["Al", 0.0564, 0.1172, 0.0008], ["O", 0.1294, 0.6267, 0.632], ["O", 0.8758, 0.5116, 0.9823], ["Al", 0.5997, 0.6191, 0.0965], ["O", 0.7053, 0.4058, 0.5415], ["O", 0.7631, 0.6569, 0.3436], ["O", 0.1137, 0.384, 0.7966], ["Hf", 0.0151, 0.2262, 0.7315], ["O", 0.0102, 0.8457, 0.4706], ["O", 0.3331, 0.4671, 0.1099], ["Hf", 0.4861, 0.1191, 0.3506], ["O", 0.8419, 0.2035, 0.6228]]}, "structure_after_r2scan": {"lattice_angstrom": [[11.283, 0.012, -0.006], [0.012, 10.79, 0.013], [-0.006, 0.013, 10.928]], "sites_fractional": [["Al", 0.1373, 0.9956, 0.7243], ["O", 0.4933, 0.3374, 0.2985], ["O", 0.2844, 0.9529, 0.6969], ["Hf", 0.5388, 0.3597, 0.4895], ["O", 0.6688, 0.0754, 0.9667], ["Hf", 0.7333, 0.8666, 0.3492], ["O", 0.0311, 0.0603, 0.624], ["O", 0.2571, 0.7865, 0.5147], ["Hf", 0.2409, 0.7367, 0.7647], ["O", 0.7448, 0.6729, 0.0757], ["O", 0.2175, 0.6904, 0.1379], ["O", 0.0935, 0.6595, 0.3666], ["O", 0.3969, 0.2258, 0.4862], ["Hf", 0.003, 0.4995, 0.6685], ["O", 0.0549, 0.3401, 0.5774], ["Al", 0.6217, 0.0171, 0.102], ["O", 0.8704, 0.2216, 0.3622], ["Hf", 0.5535, 0.3854, 0.8536], ["O", 0.479, 0.7112, 0.147], ["O", 0.4393, 0.0016, 0.5113], ["Hf", 0.1319, 0.5283, 0.2391], ["O", 0.6412, 0.2374, 0.7617], ["O", 0.6878, 0.473, 0.7626], ["Hf", 0.7446, 0.618, 0.8713], ["O", 0.3725, 0.6373, 0.6741], ["Al", 0.7843, 0.1664, 0.4765], ["O", 0.8058, 0.0004, 0.4684], ["Al", 0.6124, 0.0892, 0.8229], ["O", 0.017, 0.7523, 0.9669], ["Hf", 0.3856, 0.098, 0.6595], ["O", 0.0842, 0.8412, 0.7461], ["O", 0.8888, 0.8835, 0.2657], ["Hf", 0.2202, 0.4177, 0.9392], ["Al", 0.1109, 0.7291, 0.5099], ["Hf", 0.2079, 0.2855, 0.4979], ["O", 0.2376, 0.2433, 0.9841], ["Al", 0.0227, 0.5888, 0.9441], ["Al", 0.3632, 0.4736, 0.6881], ["O", 0.9346, 0.6259, 0.7974], ["O", 0.4344, 0.7713, 0.3721], ["O", 0.468, 0.9745, 0.0972], ["O", 0.8847, 0.568, 0.5575], ["Al", 0.941, 0.2795, 0.2401], ["O", 0.2068, 0.364, 0.3111], ["O", 0.9734, 0.4443, 0.2698], ["Hf", 0.635, 0.3128, 0.1333], ["Al", 0.3519, 0.8918, 0.4429], ["O", 0.0955, 0.4893, 0.0577], ["O", 0.6472, 0.4942, 0.1865], ["O", 0.9584, 0.6856, 0.1817], ["Al", 0.7046, 0.8545, 0.6654], ["Al", 0.931, 0.956, 0.5579], ["O", 0.1721, 0.126, 0.4153], ["Al", 0.3474, 0.3508, 0.2325], ["O", 0.625, 0.1886, 0.4562], ["O", 0.3706, 0.4433, 0.8453], ["Al", 0.7522, 0.3321, 0.6866], ["O", 0.0507, 0.1812, 0.1661], ["O", 0.4907, 0.2847, 0.021], ["O", 0.5389, 0.5535, 0.4778], ["O", 0.3026, 0.4536, 0.5393], ["Hf", 0.866, 0.836, 0.0766], ["Hf", 0.8311, 0.5491, 0.2005], ["O", 0.9505, 0.2246, 0.9342], ["O", 0.4858, 0.3758, 0.6671], ["O", 0.8082, 0.8031, 0.8969], ["O", 0.6156, 0.1452, 0.2062], ["O", 0.0987, 0.0918, 0.8438], ["Hf", 0.1839, 0.0727, 0.2478], ["Al", 0.8552, 0.349, 0.9637], ["O", 0.3455, 0.1837, 0.2076], ["O", 0.9901, 0.9668, 0.0332], ["O", 0.2408, 0.1985, 0.6614], ["O", 0.1701, 0.5999, 0.8648], ["O", 0.7078, 0.8928, 0.1467], ["Hf", 0.7165, 0.6061, 0.5323], ["O", 0.2745, 0.8205, 0.9191], ["Al", 0.014, 0.7962, 0.3059], ["Al", 0.4603, 0.8655, 0.2293], ["O", 0.8625, 0.876, 0.6796], ["Al", 0.94, 0.7963, 0.8032], ["O", 0.1228, 0.8953, 0.2381], ["Al", 0.3517, 0.6182, 0.1653], ["O", 0.885, 0.3737, 0.7713], ["O", 0.6984, 0.3473, 0.9634], ["O", 0.6155, 0.9724, 0.7164], ["O", 0.2162, 0.0277, 0.0579], ["Hf", 0.1552, 0.8454, 0.0487], ["O", 0.826, 0.3304, 0.1379], ["O", 0.6833, 0.7968, 0.5129], ["Hf", 0.3766, 0.6273, 0.474], ["O", 0.5731, 0.9468, 0.3167], ["O", 0.5784, 0.5675, 0.9446], ["O", 0.4471, 0.1138, 0.8379], ["O", 0.3429, 0.968, 0.299], ["Hf", 0.3737, 0.1302, 0.0133], ["O", 0.6949, 0.6953, 0.7086], ["O", 0.3185, 0.5643, 0.3138], ["Al", 0.0568, 0.1182, 0.0026], ["O", 0.1261, 0.6269, 0.6293], ["O", 0.8804, 0.5132, 0.9873], ["Al", 0.5994, 0.6203, 0.0941], ["O", 0.7059, 0.4016, 0.5398], ["O", 0.7632, 0.6577, 0.3432], ["O", 0.1058, 0.3799, 0.8025], ["Hf", 0.0044, 0.2244, 0.7375], ["O", 0.0091, 0.8442, 0.4711], ["O", 0.3307, 0.4636, 0.1103], ["Hf", 0.4874, 0.118, 0.35], ["O", 0.8378, 0.2025, 0.6267]]}, "run_times": ["r²SCAN and HSE06 on the channel's crystal in our DFT code (8 atoms): 26 s on 16 vCPUs (Intel Xeon).", "melt, quench and vibrations of the glass with PET-MAD, 6 runs (110 atoms): 1,183 to 3,055 s each on 4 vCPUs (AMD EPYC, Intel Xeon).", "r²SCAN relaxation of the glass in our DFT code, 6 runs (110 atoms): 103 to 421 s each on 16 vCPUs (AMD EPYC, Intel Xeon).", "levels of the glass in our DFT code, once with HSE06 and twice with dielectric-dependent PBE0, 6 runs (110 atoms): 289 to 497 s each on 16 vCPUs (AMD EPYC).", "melt and quench of the insulator on the channel with PET-MAD, 10 runs (225 atoms): 495 to 1,260 s each on 16 vCPUs (AMD EPYC, Intel Xeon).", "r²SCAN relaxation of the stack in our DFT code, 10 runs (225 atoms): 121 to 373 s each on 16 vCPUs (AMD EPYC, Intel Xeon)."]}